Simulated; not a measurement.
{"material": "amorphous CaZrO₃ on 4H-SiC", "family": "amorphous insulators on GaN and silicon carbide", "design": {"channel": "4H-SiC", "host": "Zr", "guest": "Ca", "share": 0.5, "nitrogen": 0}, "what": "band alignment of amorphous CaZrO₃ on 4H-SiC(0001)", "method": "The line-up is the mean of 10 stacks in r²SCAN, and the insulator's edges are the median of 6 vibrating cells in dielectric-dependent PBE0. All were quenched with the learned potential PET-MAD. The channel's edges are HSE06's, with spin–orbit coupling. The code is our DFT code, but for the channel's lattice and spin–orbit shift and the permittivity, which are VASP's. The interfaces are abrupt, with no interlayer. A stack has a gap if r²SCAN gives it over 0.3 eV at its one k-point. The others are averaged in, and the barriers are unsound if they are the majority. The optical permittivity is from r²SCAN in VASP.", "check_against_measurements": {"summary": "Barriers for holes were compared with 18 photoemission values from three groups, mostly of simple oxides on GaN. A change of insulator within one group's values was 0.63 eV off, against 1.03 eV for predicting no change, but among the metal oxides alone it was hardly better than predicting no change. Barriers for electrons failed the same check (1.6 eV off, no better than no change), and oxynitrides, the interface's own dipole and the other properties are unchecked.", "properties": {"barrier for holes": {"bar": "missed, with an error in a change of 0.63 eV, where 0.5 was allowed and predicting no change gives 1.03", "least_change_taken_as_resolved": "0.65 eV"}}, "failed": {"barrier for electrons": "an error in a change of 1.63 eV, against a bar of 0.50 and 1.60 for predicting no change"}}, "known_limit": "Against 12 measured cases on GaN and SiC, ten of this method's conduction edges were within about 0.8 eV, as often high as low. MgO's was about 3 eV too low, and that of an oxide of Al and Ti 1.5 eV too high. So a change in the barrier for electrons between insulators was no better than predicting none.", "caveats": ["By our own rule, a cell is partly crystallised if its cations' strongest Bragg peak is over half a perfect crystal's. Glassy ones have 0.15 to 0.4 of it, and some lie between.", "The hybrid's gaps of these glasses can miss those of real films by about 2 eV either way. Silica's is 9.9 eV against a measured 8.9 (Afanas'ev and Stesmans, 2000), and MgO's barriers on GaN are 2.3 eV for holes and 0.1 for electrons, against a measured 1.2 and 2.8 (Supardan and colleagues, 2019)."], "percent_of_stacks_with_a_gap": 100.0, "channel_gap_ev": 3.137, "values": {"electron_barrier_ev": 0.176, "hole_barrier_ev": 2.539, "insulator_gap_ev": 5.852, "density_g_cm3": 4.048, "optical_permittivity": 3.629}, "standard_errors_of_sampling": {"electron_barrier_ev": 0.135, "hole_barrier_ev": 0.116, "insulator_gap_ev": 0.082, "density_g_cm3": 0.041, "optical_permittivity": 0.022}, "partly_crystallised_but_counted_with_the_rest": {"stacks": "0 of 10", "cells_of_the_glass": "0 of 6"}, "definitions": "The barrier for holes is the channel's valence edge less the insulator's, and that for electrons is the insulator's conduction edge less the channel's. By our own rule, the glass's valence edge passes over one filled level for every 20 anions, which in oxides usually puts it 0.2 to 0.7 eV under the highest, and with nitrogen can put it further. Its conduction edge passes over up to as many empty levels that are spread over fewer than ten atoms.", "run_times": ["r²SCAN and HSE06 on the channel's crystal in our DFT code (8 atoms): 8 s on 16 vCPUs (Intel Xeon).", "melt, quench and vibrations of the glass with PET-MAD, 6 runs (105 atoms): 1,659 to 1,747 s each on 4 vCPUs (AMD EPYC).", "r²SCAN relaxation of the glass in our DFT code, 6 runs (105 atoms): 138 to 1,186 s each on 16 vCPUs (AMD EPYC, Intel Xeon).", "levels of the glass in our DFT code, once with HSE06 and twice with dielectric-dependent PBE0, 6 runs (105 atoms): 215 to 471 s each on 16 vCPUs (AMD EPYC, Intel Xeon).", "melt and quench of the insulator on the channel with PET-MAD, 10 runs (275 atoms): 671 to 1,191 s each on 16 vCPUs (AMD EPYC, Intel Xeon).", "r²SCAN relaxation of the stack in our DFT code, 10 runs (371 atoms): 197 to 833 s each on 16 vCPUs (AMD EPYC, Intel Xeon)."]}